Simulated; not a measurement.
{"formula": "ScZrMnSi2", "space_group": "C2/m", "property": "relaxed structure and formation energy", "method": {"name": "r²SCAN", "program": "dft", "known_error": "On magnetic metals in our tests, it missed measured formation enthalpies by 0.08 eV per atom and volumes by 2% on average. Its competing phases and elements may have used any of our builds. Put on one zero, their energies agreed within 0.13 meV per atom in nine of ten, but about one magnetic run in fifty ended in another state."}, "notes": ["A learned potential took the relaxation's first steps, and DFT finished it. No distortion of lower symmetry was looked for, except any that an order of spins or orbitals brings, so the crystal may be unstable against one.", "The hull is built from a list of measured and predicted phases of these elements, in the same method. Most of those were relaxed by a learned potential and then loosely by DFT, which in a few left the potential's cell as it was.", "In our tests the cohesive energies of 22 transition metals missed by 0.4 eV per atom on average, and a compound carries its elements' errors in proportion.", "The states at the Fermi level are averaged over about 0.1 eV.", "A label such as Si1 counts that element's sites, in the structure's order.", "Our list of phases has no other structure of this formula, so none was compared.", "r²SCAN can give a metal moments that are too large, or that the real one lacks, and can choose the wrong order."], "structure": {"cell": {"a": 10.169, "b": 3.93, "c": 9.555, "beta": 118.01}, "sites": [["Sc", "4i", 0.0093, 0, 0.1787], ["Zr", "4i", 0.1883, 0, 0.6063], ["Mn", "4i", 0.2793, 0, 0.1327], ["Si", "4i", 0.3666, 0, 0.9347], ["Si", "4i", 0.4816, 0, 0.6169]], "relaxed_in": "r²SCAN", "before_relaxation": {"source": "a calculated one from the Open Quantum Materials Database", "space_group": "C2/m", "cell": {"a": 10.137, "b": 3.87, "c": 9.526, "beta": 118.41}, "sites": [["Sc", "4i", 0.005, 0, 0.1754], ["Zr", "4i", 0.1883, 0, 0.6054], ["Mn", "4i", 0.2785, 0, 0.1262], ["Si", "4i", 0.3631, 0, 0.9328], ["Si", "4i", 0.4866, 0, 0.6219]]}}, "values": {"formation_energy_eV_per_atom": -0.789, "energy_above_hull_meV_per_atom": 20, "cohesive_energy_eV_per_atom": 5.25, "band_gap_eV": 0.0, "states_at_fermi_level_per_eV_per_atom": 0.38, "unenhanced_sommerfeld_coefficient_mJ_per_K2_per_mol_of_atoms": 0.9, "density_g_per_cm3": 4.87, "volume_Å3_per_atom": 16.86, "magnetic_order": "antiferromagnetic", "kind_of_order_is_decided_in_this_method": true, "net_moment_μB_per_formula_unit": 0.0, "dimensions_of_bonding": 3, "is_polar": false, "nearest_neighbours_Å": {"Mn–Si": 2.36, "Si–Si": 2.39, "Sc–Si": 2.74, "Zr–Si": 2.79}, "neighbours": {"Sc": "6 Si (2 at 2.74, 2 at 2.81 and 2 at 2.87 Å), 4 Mn (2 at 2.93, 1 at 2.98 and 1 at 3.04 Å), 1 Sc at 3.33 Å and 4 Zr (2 at 3.41, 1 at 3.48 and 1 at 3.61 Å) [1 more Si at 3.45 Å]", "Zr": "6 Si at 2.79 to 2.94 Å, 2 Mn at 3.07 Å, 3 Zr (1 at 3.39 and 2 at 3.46 Å) and 4 Sc (2 at 3.41, 1 at 3.48 and 1 at 3.61 Å)", "Mn": "4 Si (2 at 2.36, 1 at 2.44 and 1 at 2.48 Å), 4 Sc (2 at 2.93, 1 at 2.98 and 1 at 3.04 Å), 2 Mn at 3.04 Å and 2 Zr at 3.07 Å", "Si1": "3 Mn (2 at 2.36 and 1 at 2.44 Å), 1 Si at 2.39 Å, 1 Zr at 2.79 Å and 4 Sc (2 at 2.81 and 2 at 2.87 Å)", "Si2": "1 Si at 2.43 Å, 1 Mn at 2.48 Å, 2 Sc at 2.74 Å and 5 Zr (2 at 2.82, 2 at 2.91 and 1 at 2.94 Å)"}, "lowest_mixture_of_other_formulas": [{"formula": "ZrMnSi", "space_group": "Pnma", "share_of_atoms": 0.6, "formation_energy_eV_per_atom": -0.768, "structure_is_from": "the Materials Project"}, {"formula": "ScSi", "space_group": "Cmcm", "share_of_atoms": 0.4, "formation_energy_eV_per_atom": -0.87, "structure_is_from": "the Materials Project"}], "energy_above_that_mixture_meV_per_atom": 20}, "notes_on_the_results": {"notes": ["The formation energy is relative to hcp Sc (ferromagnetic in r²SCAN, unlike the real metal; the moments lower that metal by about 40 meV per Sc atom), ω-Zr (lower in r²SCAN than its usual form), antiferromagnetic δ-Mn (lower in r²SCAN than its usual form) and diamond Si."]}, "run_times": {"relaxation_and_ground_state": ["The learned potential PET-OMat, first guess at the structure, which DFT may not use (10 atoms): 8 s on 4 vCPUs (Intel Xeon).", "r²SCAN single point, 2 runs (10 atoms): 13 s (72 k-points, spin-polarised) and 13 s (288 k-points, light settings) on 4 vCPUs (AMD EPYC).", "r²SCAN single point, 17 runs (spin-polarised): from 10 s (10 atoms, 288 k-points, light settings) to 29 s (10 atoms, 540 k-points) on 16 vCPUs (AMD EPYC), summing to 5.4 min.", "r²SCAN relaxation, 4 runs: from 16 s (10 atoms, 240 k-points, 7 steps) to 34 s (20 atoms, 120 k-points, spin-polarised, 6 steps) on 16 vCPUs (AMD EPYC), summing to 1.7 min.", "r²SCAN single point with band energies (10 atoms, 540 k-points, bands at 346 k-points, spin-polarised): 55 s on 16 vCPUs (AMD EPYC).", "Together these used 2.2 vCPU-hours."]}}